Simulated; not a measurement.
{"formula": "YNiB4", "space_group": "I4/mmm", "property": "relaxed structure and formation energy", "method": {"name": "r²SCAN", "program": "dft", "known_error": "On alloys and other crystals with few anions or none in our tests, it missed measured formation enthalpies by 0.05 eV per atom and volumes by 1.5% on average."}, "notes": ["A learned potential took the relaxation's first steps, and DFT finished it. No distortion of lower symmetry was looked for, except any that an order of spins or orbitals brings, so the crystal may be unstable against one.", "The hull is built from a list of measured and predicted phases of these elements, in the same method. Most of those were relaxed by a learned potential and then loosely by DFT, which in a few left the potential's cell as it was.", "In our tests the cohesive energies of 22 transition metals missed by 0.4 eV per atom on average, and a compound carries its elements' errors in proportion.", "The states at the Fermi level are averaged over about 0.1 eV.", "A label such as Y1 counts that element's sites, in the structure's order."], "values": {"formation_energy_eV_per_atom": -0.632, "energy_above_hull_meV_per_atom": 0, "cohesive_energy_eV_per_atom": 6.22, "band_gap_eV": 0.0, "states_at_fermi_level_per_eV_per_atom": 0.28, "unenhanced_sommerfeld_coefficient_mJ_per_K2_per_mol_of_atoms": 0.67, "density_g_per_cm3": 5.28, "volume_Å3_per_atom": 10.0, "magnetic_order": "none", "dimensions_of_bonding": 3, "is_polar": false, "nearest_neighbours_Å": {"B–B": 1.68, "Ni–B": 2.07, "Y–B": 2.76}, "neighbours": {"Y1": "16 B (8 at 2.79 and 8 at 2.84 Å) and 4 Ni at 2.95 Å", "Y2": "16 B (4 at 2.76, 8 at 2.83 and 4 at 2.87 Å), 4 Ni at 3.04 Å and 1 Y at 3.47 Å", "Ni": "6 B (2 at 2.07 and 4 at 2.18 Å), 2 Ni at 2.42 Å and 4 Y (2 at 2.95 and 2 at 3.04 Å) [2 more B at 2.91 Å]", "B1": "4 B (1 at 1.68, 2 at 1.74 and 1 at 1.75 Å), 1 Ni at 2.07 Å and 4 Y (2 at 2.83 and 2 at 2.84 Å)", "B2": "3 B (1 at 1.70 and 2 at 1.74 Å), 2 Ni at 2.18 Å and 4 Y (1 at 2.76, 2 at 2.79 and 1 at 2.87 Å)"}, "lowest_mixture_of_other_formulas": [{"formula": "YB4", "space_group": "P4/mbm", "share_of_atoms": 0.513, "formation_energy_eV_per_atom": -0.66, "structure_is_from": "the Materials Project"}, {"formula": "YNi12B6", "space_group": "R-3m", "share_of_atoms": 0.244, "formation_energy_eV_per_atom": -0.398, "structure_is_from": "the Materials Project"}, {"formula": "Y4NiB14", "space_group": "P4/mnc", "share_of_atoms": 0.244, "formation_energy_eV_per_atom": -0.675, "structure_is_by_analogy": true}], "energy_above_that_mixture_meV_per_atom": -32}, "structure": {"cell": {"a": 7.511, "c": 8.508}, "sites": [["Y", "4d", 0, 0.5, 0.25], ["Y", "4e", 0, 0, 0.2962], ["Ni", "8i", 0.2274, 0, 0], ["B", "16l", 0.2237, 0.3881, 0], ["B", "16m", 0.233, 0.233, 0.1524]], "relaxed_in": "r²SCAN", "before_relaxation": {"source": "a calculated one from the Materials Project", "space_group": "I4/mmm", "cell": {"a": 7.544, "c": 8.533}, "sites": [["Y", "4d", 0, 0.5, 0.25], ["Y", "4e", 0, 0, 0.2977], ["Ni", "8i", 0.2287, 0, 0], ["B", "16l", 0.2247, 0.3882, 0], ["B", "16m", 0.2333, 0.2333, 0.1528]]}}, "notes_on_the_results": {"notes": ["The formation energy is relative to hcp Y (ferromagnetic in r²SCAN, unlike the real metal; the moments lower it by about 40 meV per atom), ferromagnetic fcc Ni and α-rhombohedral B.", "Learned potentials relaxed some other structures of this formula and put them higher, and DFT didn't calculate them. The nearest is in space group Pbam, and is estimated to lie about 70 meV per atom higher.", "The relaxed crystal is itself among the listed phases, one from the Materials Project, and the Materials Project or the COD lists a sample in its space group.", "No lower state came from starting with parallel or opposed spins."]}, "run_times": {"relaxation_and_ground_state": ["The learned potential PET-OMat, first guess at the structure, which DFT may not use (24 atoms): 8 s on 4 vCPUs (AMD EPYC).", "r²SCAN single point, 6 runs (24 atoms): from 7 s (5×5×5 k-mesh, light settings) to 80 s (5×5×5 k-mesh, spin-polarised, light settings) on 4 vCPUs, summing to 3.9 min.", "r²SCAN single point, 6 runs: from 11 s (24 atoms, 5×5×5 k-mesh, spin-polarised, light settings) to 20 s (48 atoms, 64 k-points, spin-polarised, light settings) on 16 vCPUs, summing to 98 s.", "r²SCAN relaxation (24 atoms, 192 k-points, 7 steps): 25 s on 16 vCPUs (AMD EPYC).", "r²SCAN single point with band energies (24 atoms, 192 k-points, bands at 106 k-points): 57 s on 4 vCPUs (Intel Xeon Platinum 8175M).", "Together these used 53 vCPU-minutes."]}}